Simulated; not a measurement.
{"series": "On the (111) face of a bixbyite oxide, a metal atom takes 1 HCOO", "what_changes": "the compound", "about": "These values are gathered from the members' own records, and the series may have further members that aren't given here. A pair of members is compared in the methods that have both. The methods disagree on it if two put it in opposite orders, each by more than any stated margin, and it's otherwise too close to tell if one is within that margin. Signs are counted likewise. A percentage is null where the mean size is within the margin. Agreement between methods doesn't show that they're right.", "quantities": [{"quantity": "the energy to take up the last ligand from its acid, in eV", "methods_and_checks": ["A model of a step in thermal atomic layer etching. Materials and reagents are varied systematically, so this pair needn't be a known or workable etch. Each value is the energy of its equation's right side less the left, so a large positive one is a very unfavourable step. What isn't in square brackets is a gas. Each gas is the one written molecule, though some would condense or form dimers, as those of Al and Ga do strongly. Plane-wave PAW DFT, with no zero-point terms. Learned potentials proposed the structures, r²SCAN+rVV10 converged them, and any other method is a single point on those. RPBE has no dispersion term, so can put a state that dispersion binds, as it does a large adsorbed molecule, far too high. This sort missed our check against whether acetylacetone etches oxide powders continuously, a little or not at all, which tests only an order. Over 9 cases, the energy of an atom's whole removal from one flat face in r²SCAN+rVV10 put 7 of 20 like pairs (35%) in the measured order, where the mark was 75% and chance gives 50%. So these energies alone don't tell which oxides an acid etches. No other acid was tested. Split afterwards, 4 of 6 pairs of one valence were right, but only 3 of the other 14. The likely reason is that these energies lack the entropy of the gas that is used up, and so favour a metal that takes more ligands. With two or more ligands on the atom, one search alone can miss a far lower form. "], "members": [{"member": "In₂O₃", "note": "[surface] + HCOOH → [In with 1 HCOO, 1 H]. By a learned potential, the surface with 1 HCOO on its In atom and 1 H on its O atoms is metastable by about 0.5 eV.", "r²SCAN+rVV10": -2.29, "HSE06-D3(BJ)": -2.19, "rev-vdW-DF2": -1.83, "RPBE": -1.09, "ωB97M-V": -2.33}, {"member": "Sc₂O₃", "note": "[surface] + HCOOH → [Sc with 1 HCOO, 1 H]. By a learned potential, the surface with 1 HCOO on its Sc atom and 1 H on its O atoms is metastable by about 0.6 eV.", "r²SCAN+rVV10": -2.4, "HSE06-D3(BJ)": -2.39, "rev-vdW-DF2": -2.09, "RPBE": -1.42, "ωB97M-V": -2.46}, {"member": "Y₂O₃", "note": "[surface] + HCOOH → [Y with 1 HCOO, 1 H]. By a learned potential, the surface with 1 HCOO on its Y atom and 1 H on its O atoms is metastable by about 0.7 eV.", "r²SCAN+rVV10": -2.78, "HSE06-D3(BJ)": -2.73, "rev-vdW-DF2": -2.48, "RPBE": -1.86, "ωB97M-V": -2.86}], "agreement": {"margin": 0.03, "all methods but RPBE": {"on_each_member's_sign": {"agree": 3, "disagree": 0}, "on_each_pair's_order": {"agree": 3, "disagree": 0}}, "all methods": {"on_each_member's_sign": {"agree": 3, "disagree": 0}, "on_each_pair's_order": {"agree": 3, "disagree": 0}}, "HSE06-D3(BJ) against r²SCAN+rVV10": {"on_each_member's_sign": {"agree": 3, "disagree": 0}, "on_each_pair's_order": {"agree": 3, "disagree": 0}, "mean_difference": 0.0533, "mean_absolute_difference_as_percent_of_the_mean_size": 2.1, "mean_absolute_difference_in_changes_between_members_as_percent_of_their_mean_size": 18.4}, "rev-vdW-DF2 against r²SCAN+rVV10": {"on_each_member's_sign": {"agree": 3, "disagree": 0}, "on_each_pair's_order": {"agree": 3, "disagree": 0}, "mean_difference": 0.357, "mean_absolute_difference_as_percent_of_the_mean_size": 14.3, "mean_absolute_difference_in_changes_between_members_as_percent_of_their_mean_size": 32.7}, "ωB97M-V against r²SCAN+rVV10": {"on_each_member's_sign": {"agree": 3, "disagree": 0}, "on_each_pair's_order": {"agree": 3, "disagree": 0}, "mean_difference": -0.06, "mean_absolute_difference_as_percent_of_the_mean_size": 2.4, "mean_absolute_difference_in_changes_between_members_as_percent_of_their_mean_size": 8.2}, "RPBE against r²SCAN+rVV10": {"on_each_member's_sign": {"agree": 3, "disagree": 0}, "on_each_pair's_order": {"agree": 3, "disagree": 0}, "mean_difference": 1.03, "mean_absolute_difference_as_percent_of_the_mean_size": 41.5, "mean_absolute_difference_in_changes_between_members_as_percent_of_their_mean_size": 57.1}}}]}